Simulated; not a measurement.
{"formula": "Sc13Zr3", "space_group": "Amm2", "property": "relaxed structure and formation energy", "method": {"name": "r²SCAN", "program": "dft", "known_error": "On alloys and other crystals with few anions or none in our tests, it missed measured formation enthalpies by 0.05 eV per atom and volumes by 1.5% on average. Its competing phases and elements may have used any of our builds. Put on one zero, their energies agreed within 0.13 meV per atom in nine of ten, but about one magnetic run in fifty ended in another state."}, "notes": ["A learned potential took the relaxation's first steps, and DFT finished it. No distortion of lower symmetry was looked for, except any that an order of spins or orbitals brings, so the crystal may be unstable against one.", "The hull is built from a list of measured and predicted phases of these elements, in the same method. Most of those were relaxed by a learned potential and then loosely by DFT, which in a few left the potential's cell as it was.", "In our tests the cohesive energies of 22 transition metals missed by 0.4 eV per atom on average, and a compound carries its elements' errors in proportion.", "The states at the Fermi level are averaged over about 0.1 eV.", "A label such as Sc1 counts that element's sites, in the structure's order.", "The formation energy is relative to hcp Sc (ferromagnetic in r²SCAN, unlike the real metal; the moments lower that metal by about 40 meV per Sc atom) and ω-Zr (lower in r²SCAN than its usual form).", "r²SCAN can give a metal moments that are too large, or that the real one lacks, and can choose the wrong order."], "caution": "Some of these results are doubtful; see the notes after them.", "values": {"formation_energy_eV_per_atom": 0.068, "energy_above_hull_meV_per_atom": 73, "cohesive_energy_eV_per_atom": 4.27, "band_gap_eV": 0.0, "states_at_fermi_level_per_eV_per_atom": 1.0, "unenhanced_sommerfeld_coefficient_mJ_per_K2_per_mol_of_atoms": 2.36, "density_g_per_cm3": 3.62, "volume_Å3_per_atom": 24.59, "magnetic_order": "antiferromagnetic", "kind_of_order_is_decided_in_this_method": true, "net_moment_μB_per_formula_unit": 0.0, "dimensions_of_bonding": 3, "is_polar": true, "nearest_neighbours_Å": {"Zr–Zr": 3.12, "Sc–Zr": 3.18, "Sc–Sc": 3.2}, "neighbours": {"Sc1, Sc2, Sc3 and Sc5": "2 Zr at 3.19 to 3.25 Å and 10 Sc at 3.22 to 3.42 Å [cuboctahedron]", "Sc4": "11 Sc at 3.23 to 3.36 Å and 1 Zr at 3.23 Å [cuboctahedron]", "Sc6": "4 Zr (2 at 3.18, 1 at 3.22 and 1 at 3.45 Å) and 8 Sc at 3.20 to 3.42 Å [cuboctahedron]", "Sc7": "9 Sc at 3.20 to 3.36 Å and 3 Zr (1 at 3.20, 1 at 3.29 and 1 at 3.38 Å) [cuboctahedron]", "Zr1": "2 Zr at 3.12 Å and 10 Sc at 3.20 to 3.45 Å [cuboctahedron]", "Zr2": "1 Zr at 3.12 Å and 11 Sc at 3.18 to 3.38 Å [cuboctahedron]"}, "lowest_mixture_of_other_formulas": [{"formula": "Sc", "share_of_atoms": 0.789}, {"formula": "ScZr8", "space_group": "P6/mmm", "share_of_atoms": 0.211, "formation_energy_eV_per_atom": -0.02, "structure_is_by_analogy": true}], "energy_above_that_mixture_meV_per_atom": 73}, "structure": {"cell": {"a": 8.845, "b": 9.44, "c": 9.424}, "sites": [["Sc", "2a", 0, 0, -0.0036], ["Sc", "2a", 0, 0, 0.4896], ["Sc", "2b", 0.5, 0, 0], ["Sc", "4c", 0.2589, 0, 0.7414], ["Sc", "4d", 0, 0.2461, 0.2443], ["Sc", "4e", 0.5, 0.2437, 0.2443], ["Sc", "8f", 0.2539, 0.2481, 0.4928], ["Zr", "2b", 0.5, 0, 0.4835], ["Zr", "4c", 0.2523, 0, 0.2472]], "relaxed_in": "r²SCAN", "before_relaxation": {"source": "a calculated one from the Alexandria database", "space_group": "Amm2", "cell": {"a": 9.042, "b": 9.237, "c": 9.194}, "sites": [["Sc", "2a", 0, 0, 0], ["Sc", "2a", 0, 0, 0.488], ["Sc", "2b", 0.5, 0, 0.0024], ["Sc", "4c", 0.2528, 0, 0.7414], ["Sc", "4d", 0, 0.2437, 0.2458], ["Sc", "4e", 0.5, 0.2452, 0.2443], ["Sc", "8f", 0.2528, 0.2476, 0.4942], ["Zr", "2b", 0.5, 0, 0.4868], ["Zr", "4c", 0.2533, 0, 0.2489]]}}, "notes_on_the_results": {"notes": ["Another structure of this formula, one built by analogy with a form of Sc₁₃Hf₃, in space group Amm2 too but with its atoms arranged differently, lies 66 meV per atom below the crystal. That structure has a formation energy of 0.002 eV per atom and 24.6 Å³ per atom, and is listed with 16 atoms in its primitive cell. On its own mesh of k-points, that structure's gap is zero in r²SCAN.", "The relaxed crystal is itself among the listed phases, one from Alexandria.", "Against the structure on which the magnetic orders were first compared, the lowest one's relaxation strains the crystal by up to 3.6% and shifts atoms by up to 0.05 Å."]}, "run_times": {"relaxation_and_ground_state": ["The learned potential PET-MAD, first guess at the structure, which DFT may not use (16 atoms): 9 s on 4 vCPUs (AMD EPYC).", "r²SCAN single point, 2 runs (16 atoms): 45 s (108 k-points, light settings) and 3.1 min (32 k-points, spin-polarised) on 4 vCPUs (Intel Xeon).", "r²SCAN single point, 15 runs: from 13 s (16 atoms, 256 k-points) to 5.9 min (32 atoms, 72 k-points, spin-polarised, light settings) on 16 vCPUs, summing to 26 min.", "r²SCAN relaxation, 3 runs: from 14 s (16 atoms, 108 k-points, 5 steps) to 11 min (32 atoms, 50 k-points, spin-polarised, 8 steps) on 16 vCPUs, summing to 15 min.", "r²SCAN single point with band energies (32 atoms, 128 k-points, bands at 62 k-points, spin-polarised): 8.3 min on 16 vCPUs (Intel Xeon).", "Together these used 13 vCPU-hours."]}}